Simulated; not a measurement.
{"material": "Cu(001) on TaN-ended TaN(11−21) (ε-TaN structure)", "family": "metal films on conducting carbides and nitrides", "design": {"metal": "Cu(001)", "substrate": "epsilon-TaN(11-21):TaN"}, "interface": "Cu(001) on TaN-ended TaN(11−21) (ε-TaN structure)", "metal_structure": "fcc", "model": "A clean film on a clean face, at 0 K. It is strained to a common cell with at least six of its atoms to a layer, and never to a smaller one or a multiple of that, even where the two lattices match, so it usually meets the face at many different sites. The work of adhesion is the work to part them, or twice the metal's surface energy if that is less. The contact angle follows from it by the Young–Dupré equation.", "method": "r²SCAN+rVV10 with PAW at 450 eV, in the DFT code. The learned potential PET-MAD searched for the face's reconstruction and the film's placing, and DFT relaxed the lowest that it found, with the ceramic's lower half held and the film's outer layers rigid. There is no dipole correction. Each material's crystal and surface energy, and an insulator's band edges, were calculated once beforehand, and aren't among this design's timed runs.", "check_against_measurements": {"summary": "The work of adhesion was compared with published wetting, mostly read at second hand (Samsonov 1980, Xiao 1996, Nicholas 1998, Frage 2002, and others). Nearly all is of liquid drops, whose works were divided by 0.78, the median ratio of the liquids' measured tensions to the calculated surface energies. Only six pairs on these crystals were scored, too few for a verdict. Changes between Ag, Cu, Co and Ni on TiN were 0.89 J/m² off, against 1.68 for predicting none. The one change of substrate was 2.7 J/m² off, against a single doubtful angle for Co on ZrN, so the least change is supported only for a change of metal. On TiN and TiC, Ag, Cu, Co and Sn came out 0.5 to 1.2 J/m² too high. Pairs that reacted in the laboratory or were disputed were left out, though some are allowed here, such as Co on TiC. The angle was not scored, and the height is unchecked. Those six are all on the rock salt structure. Two that were found later, Cu on Mo₂C and Ag on Ti₂SnC, were missed by 0.1 and 0.2 J/m². The second was calculated to wet fully, so its value is just twice silver's surface energy. The other structures are unchecked, as are films of Sb, Bi and compounds.", "properties": {"work of adhesion": {"bar": "missed, with an error in a change of 1.30 J/m² where at most 0.45 was allowed, on 4 independent changes where 8 were needed", "least_change_taken_as_resolved": "1.5 J/m²"}}}, "warnings": ["This face's ending names its highest atoms, or an ionic crystal's highest cation, which needn't make up its whole outer plane."], "work_of_adhesion_J_per_m2": 2.59, "work_to_part_J_per_m2": 2.59, "work_to_part_before_sides_relax_J_per_m2": 3.02, "work_to_part_by_PET_MAD_J_per_m2": 2.15, "given_back_as_sides_relax_J_per_m2": {"film": 0.26, "ceramic": 0.17}, "contact_angle_degrees": 74, "metal_surface_energy_J_per_m2": 2.02, "ceramic_surface_energy_mean_of_both_faces_J_per_m2": 3.29, "first_layer_above_highest_ceramic_atom_angstrom": 1.96, "first_layer_to_nearest_ceramic_atom": {"Cu–Ta": {"least_angstrom": 2.48, "mean_angstrom": 2.66, "film_atoms": 11, "film_atoms_near_the_least": 9, "near_means_within_angstrom": 0.35}, "Cu–N": {"least_angstrom": 2.1, "mean_angstrom": 2.61, "film_atoms": 11, "film_atoms_near_the_least": 5, "near_means_within_angstrom": 0.35}}, "in_the_top_angstrom_of_a_cell_of_the_bare_face": "3 N and 3 Ta", "area_angstrom2": 70.0, "film_principal_strains": [0.0634, -0.0561], "angle_as_laid_between_film_shortest_in_plane_bond_and_face_shortest_repeat_degrees": 24.8, "k_mesh": [4, 2, 1], "crystals": ["TaN is indexed in P-62m, with a = 5.189 Å, c = 2.904 Å, as DFT relaxed it. It started from the Crystallography Open Database's entry 2106407, which PET-MAD relaxed first."], "structure_relaxed_by_PET_MAD": {"cell_angstrom": [[-0.846, 5.886, 0.0], [-11.893, 0.0, 0.0], [0.0, 0.0, 27.436]], "elements": ["Ta", "Ta", "N", "N", "N", "N", "N", "N", "Ta", "Ta", "Ta", "Ta", "Ta", "Ta", "N", "N", "N", "N", "N", "N", "Ta", "Ta", "Ta", "Ta", "Ta", "Ta", "N", "N", "N", "N", "N", "N", "Ta", "Ta", "Ta", "Ta", "Ta", "Ta", "N", "N", "N", "N", "N", "N", "Ta", "Ta", "Ta", "Ta", "Ta", "Ta", "N", "N", "N", "N", "N", "N", "Ta", "Ta", "Ta", "Ta", "Cu", "Cu", "Cu", "Cu", "Cu", "Cu", "Cu", "Cu", "Cu", "Cu", "Cu", "Cu", "Cu", "Cu", "Cu", "Cu", "Cu", "Cu", "Cu", "Cu", "Cu", "Cu", "Cu", "Cu", "Cu", "Cu", "Cu", "Cu", "Cu", "Cu", "Cu", "Cu", "Cu", "Cu", "Cu", "Cu", "Cu", "Cu", "Cu", "Cu", "Cu", "Cu", "Cu", "Cu"], "positions_angstrom": [[-1.768, 4.462, 6.257], [-7.715, 4.462, 6.257], [-4.685, 1.68, 6.33], [-10.632, 1.68, 6.33], [-7.675, 2.735, 5.5], [-1.729, 2.735, 5.5], [-2.278, 0.062, 6.574], [-8.225, 0.062, 6.574], [-0.738, 1.657, 6.729], [-6.685, 1.657, 6.729], [-5.154, 5.702, 6.825], [-11.1, 5.702, 6.825], [-3.707, 2.652, 7.735], [-9.653, 2.652, 7.735], [-0.888, 5.81, 8.11], [-6.834, 5.81, 8.11], [-1.929, 1.968, 8.535], [-7.876, 1.968, 8.535], [-4.562, 4.321, 8.486], [-10.509, 4.321, 8.486], [-0.678, 3.783, 8.735], [-6.625, 3.783, 8.735], [-2.943, 5.746, 8.731], [-8.889, 5.746, 8.731], [-5.101, 0.976, 9.685], [-11.047, 0.976, 9.685], [-2.287, 4.233, 10.161], [-8.236, 4.223, 10.139], [-3.342, 0.366, 10.457], [-9.284, 0.35, 10.446], [-5.95, 2.622, 10.461], [-11.908, 2.611, 10.451], [-4.37, 4.094, 10.676], [-10.314, 4.072, 10.656], [-2.129, 2.14, 10.68], [-8.069, 2.134, 10.67], [-1.415, 5.218, 11.696], [-7.382, 5.228, 11.669], [-3.674, 2.643, 12.171], [-9.622, 2.6, 12.119], [-5.583, 4.594, 12.366], [-11.505, 4.534, 12.348], [-1.49, 1.01, 12.382], [-7.421, 1.027, 12.375], [-5.797, 2.45, 12.615], [-11.722, 2.383, 12.595], [-3.577, 0.52, 12.62], [-9.515, 0.48, 12.603], [-2.761, 3.644, 13.728], [-8.742, 3.63, 13.665], [-5.206, 0.94, 13.994], [-11.142, 0.796, 13.96], [-0.951, 2.853, 14.356], [-6.955, 2.972, 14.376], [-3.788, 5.293, 14.334], [-9.695, 5.255, 14.345], [-5.919, 4.795, 14.441], [-11.768, 4.648, 14.432], [-1.272, 0.728, 14.492], [-7.29, 0.833, 14.468], [-3.308, 2.81, 16.389], [-1.887, 0.953, 16.896], [-1.575, 4.733, 16.528], [-6.581, 3.215, 16.436], [-5.107, 1.112, 16.3], [-4.3, 5.031, 16.407], [-9.949, 4.139, 16.389], [-8.643, 1.892, 16.563], [-7.893, 5.459, 16.647], [-12.066, 2.686, 16.356], [-11.574, 6.459, 16.408], [-3.05, 4.861, 18.447], [-1.658, 2.82, 18.371], [-0.186, 0.611, 18.428], [-6.199, 5.252, 18.259], [-4.927, 3.191, 18.242], [-3.675, 1.107, 18.367], [-9.727, 5.961, 18.262], [-8.272, 3.727, 18.333], [-6.818, 1.535, 18.271], [-11.622, 4.388, 18.226], [-10.313, 2.289, 18.258], [-3.301, 2.991, 20.156], [-1.913, 0.85, 20.156], [-1.37, 4.596, 20.156], [-6.622, 3.526, 20.156], [-5.233, 1.386, 20.156], [-4.69, 5.131, 20.156], [-9.942, 4.061, 20.156], [-8.554, 1.921, 20.156], [-8.01, 5.666, 20.156], [-11.874, 2.456, 20.156], [-11.331, 6.202, 20.156], [-3.03, 4.864, 21.936], [-1.641, 2.723, 21.936], [-0.252, 0.583, 21.936], [-6.35, 5.399, 21.936], [-4.962, 3.258, 21.936], [-3.573, 1.118, 21.936], [-9.671, 5.934, 21.936], [-8.282, 3.794, 21.936], [-6.893, 1.653, 21.936], [-11.602, 4.329, 21.936], [-10.214, 2.188, 21.936]]}, "structure_relaxed_by_DFT": {"cell_angstrom": [[-0.846, 5.886, 0.0], [-11.893, 0.0, 0.0], [0.0, 0.0, 27.436]], "elements": ["Ta", "Ta", "N", "N", "N", "N", "N", "N", "Ta", "Ta", "Ta", "Ta", "Ta", "Ta", "N", "N", "N", "N", "N", "N", "Ta", "Ta", "Ta", "Ta", "Ta", "Ta", "N", "N", "N", "N", "N", "N", "Ta", "Ta", "Ta", "Ta", "Ta", "Ta", "N", "N", "N", "N", "N", "N", "Ta", "Ta", "Ta", "Ta", "Ta", "Ta", "N", "N", "N", "N", "N", "N", "Ta", "Ta", "Ta", "Ta", "Cu", "Cu", "Cu", "Cu", "Cu", "Cu", "Cu", "Cu", "Cu", "Cu", "Cu", "Cu", "Cu", "Cu", "Cu", "Cu", "Cu", "Cu", "Cu", "Cu", "Cu", "Cu", "Cu", "Cu", "Cu", "Cu", "Cu", "Cu", "Cu", "Cu", "Cu", "Cu", "Cu", "Cu", "Cu", "Cu", "Cu", "Cu", "Cu", "Cu", "Cu", "Cu", "Cu", "Cu"], "positions_angstrom": [[-1.768, 4.462, 6.257], [-7.715, 4.462, 6.257], [-4.685, 1.68, 6.33], [-10.632, 1.68, 6.33], [-7.675, 2.735, 5.5], [-1.729, 2.735, 5.5], [-2.278, 0.062, 6.574], [-8.225, 0.062, 6.574], [-0.738, 1.657, 6.729], [-6.685, 1.657, 6.729], [-5.154, 5.702, 6.825], [-11.1, 5.702, 6.825], [-3.707, 2.652, 7.735], [-9.653, 2.652, 7.735], [-0.888, 5.81, 8.11], [-6.834, 5.81, 8.11], [-1.929, 1.968, 8.535], [-7.876, 1.968, 8.535], [-4.562, 4.321, 8.486], [-10.509, 4.321, 8.486], [-0.678, 3.783, 8.735], [-6.625, 3.783, 8.735], [-2.943, 5.746, 8.731], [-8.889, 5.746, 8.731], [-5.101, 0.976, 9.685], [-11.047, 0.976, 9.685], [-2.301, 4.217, 10.121], [-8.247, 4.212, 10.108], [-3.336, 0.354, 10.456], [-9.277, 0.343, 10.448], [-5.962, 2.626, 10.468], [-11.917, 2.616, 10.46], [-4.374, 4.089, 10.666], [-10.318, 4.07, 10.652], [-2.137, 2.133, 10.671], [-8.077, 2.129, 10.663], [-1.411, 5.222, 11.652], [-7.371, 5.236, 11.636], [-3.688, 2.617, 12.147], [-9.638, 2.582, 12.108], [-5.58, 4.597, 12.351], [-11.508, 4.548, 12.336], [-1.48, 1.014, 12.36], [-7.416, 1.034, 12.354], [-5.801, 2.454, 12.605], [-11.738, 2.394, 12.588], [-3.569, 0.508, 12.607], [-9.506, 0.471, 12.591], [-2.756, 3.64, 13.693], [-8.736, 3.637, 13.635], [-5.185, 0.958, 13.98], [-11.116, 0.835, 13.922], [-0.928, 2.893, 14.323], [-6.929, 2.992, 14.326], [-3.765, 5.309, 14.291], [-9.67, 5.29, 14.286], [-5.903, 4.807, 14.432], [-11.753, 4.686, 14.424], [-1.245, 0.739, 14.475], [-7.265, 0.846, 14.461], [-3.262, 2.847, 16.368], [-1.882, 0.968, 16.86], [-1.54, 4.757, 16.484], [-6.537, 3.205, 16.375], [-5.045, 1.136, 16.224], [-4.273, 5.042, 16.356], [-9.948, 4.136, 16.348], [-8.637, 1.941, 16.49], [-7.837, 5.422, 16.576], [-12.016, 2.665, 16.309], [-11.498, 6.422, 16.42], [-3.025, 4.86, 18.373], [-1.623, 2.829, 18.308], [-0.173, 0.628, 18.358], [-6.186, 5.272, 18.201], [-4.914, 3.206, 18.183], [-3.654, 1.117, 18.306], [-9.672, 5.957, 18.196], [-8.247, 3.732, 18.264], [-6.802, 1.537, 18.18], [-11.592, 4.393, 18.176], [-10.272, 2.289, 18.211], [-3.278, 2.995, 20.061], [-1.89, 0.855, 20.061], [-1.347, 4.601, 20.061], [-6.599, 3.53, 20.061], [-5.21, 1.39, 20.061], [-4.667, 5.136, 20.061], [-9.919, 4.066, 20.061], [-8.531, 1.925, 20.061], [-7.988, 5.671, 20.061], [-11.851, 2.46, 20.061], [-11.308, 6.206, 20.061], [-3.007, 4.868, 21.842], [-1.618, 2.728, 21.842], [-0.23, 0.588, 21.842], [-6.327, 5.403, 21.842], [-4.939, 3.263, 21.842], [-3.55, 1.123, 21.842], [-9.648, 5.938, 21.842], [-8.259, 3.798, 21.842], [-6.87, 1.658, 21.842], [-11.579, 4.333, 21.842], [-10.191, 2.193, 21.842]]}, "run_times": ["search of a film's placings with PET-MAD (104 atoms): 90 s on 16 vCPUs (AMD EPYC).", "r²SCAN+rVV10 relaxation of a slab, 5 runs (44 to 104 atoms): 73 to 366 s each on 16 vCPUs (AMD EPYC, Intel Xeon)."]}